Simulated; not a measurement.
{"formula": "(NH4)2Cu2P6O18·8H2O", "space_group": "P-1", "property": "refractive index and optical absorption", "method": {"name": "r²SCAN+rVV10 by independent particles, moved to HSE06's gap, without excitons, local fields, phonons or spin–orbit coupling", "program": "dft", "known_error": "We have no test on magnets, and in our tests on 54 other crystals with direct gaps over 1.2 eV, it missed the refractive index measured below the gap by 3% on average."}, "notes": ["The onsets share the error of HSE06's gap. In our tests on nine magnetic oxides of copper, HSE06's gap was always wider than the measured one, by 1.4 eV on average.", "Coordinates of k are in the reciprocal axes of the conventional cell.", "The remaining notes are on the crystal's structure and ground state.", "r²SCAN binds monovalent Cu in oxides too weakly against divalent Cu and the metal, by about 0.1 eV for each Cu atom in our test against measurement. So it makes Cu₂O unstable against CuO and Cu, though the real one is stable.", "Without a U, the gap in r²SCAN+rVV10 of a compound with moments on an open d shell can be several times too narrow.", "r²SCAN+rVV10 can choose the wrong magnetic order, or give one to a crystal that really has none."], "caution": "Some of these results are doubtful; see the notes after them.", "structure": {"cell": {"a": 7.33, "b": 9.427, "c": 9.673, "alpha": 61.22, "beta": 68.12, "gamma": 79.68}, "sites": [["N", "2i", 0.1947, 0.1614, 0.32], ["H", "2i", -0.0407, 0.3527, 0.5512], ["H", "2i", 0.1218, 0.1596, 0.6795], ["H", "2i", 0.1568, 0.9687, 0.7322], ["H", "2i", 0.0498, 0.1446, 0.3401], ["H", "2i", 0.1774, 0.4116, 0.4953], ["H", "2i", 0.1663, 0.6193, 0.0951], ["H", "2i", 0.1958, 0.234, 0.3719], ["H", "2i", 0.2619, 0.0531, 0.3706], ["H", "2i", 0.2878, 0.584, 0.213], ["H", "2i", 0.2665, 0.2193, 0.1925], ["H", "2i", 0.3011, 0.9311, 0.1148], ["H", "2i", 0.368, 0.9815, 0.9217], ["Cu", "1a", 0, 0, 0], ["Cu", "1e", 0.5, 0.5, 0], ["P", "2i", 0.2184, 0.3619, 0.8758], ["P", "2i", 0.3177, 0.7045, 0.6922], ["P", "2i", 0.4426, 0.7248, 0.3556], ["O", "2i", 0.0269, 0.2765, 0.9576], ["O", "2i", 0.1395, 0.052, 0.77], ["O", "2i", 0.0985, 0.3216, 0.5259], ["O", "2i", 0.1716, 0.5531, 0.7862], ["O", "2i", 0.1989, 0.8546, 0.6361], ["O", "2i", 0.2597, 0.5418, 0.1481], ["O", "2i", 0.2603, 0.9325, 0.0281], ["O", "2i", 0.293, 0.6157, 0.3838], ["O", "2i", 0.3396, 0.3326, 0.7153], ["O", "2i", 0.3497, 0.3295, 0.9741], ["O", "2i", 0.4188, 0.9021, 0.2536], ["O", "2i", 0.4394, 0.6851, 0.7936], ["O", "2i", 0.4627, 0.6874, 0.5295]], "relaxed_in": "r²SCAN+rVV10", "starting_structure": "a measured one from the Crystallography Open Database"}, "values": {"refractive_index_at_long_wavelengths": 1.51, "electronic_permittivity": 2.29, "refractive_index_at_589_nm": 1.52, "refractive_index_at_589_nm_by_polarisation": {"at 4° from b": 1.51, "at 56° from c": 1.51, "at 30° from a": 1.54}, "birefringence_at_long_wavelengths": 0.029, "birefringence_at_589_nm": 0.03, "abbe_number": 93, "onset_of_direct_absorption_at_1_per_μm_eV": 4.53, "onset_above_band_gap_eV": 0.03, "onset_of_direct_absorption_at_10_per_μm_eV": 6.67, "direct_absorption_at_589_nm_per_μm": 0, "efficiency_of_an_ideal_solar_cell_0.5_μm_thick_by_direct_absorption_percent": 0.0}, "ground_state": {"method": "r²SCAN+rVV10", "program": "dft", "energy_above_hull_meV_per_atom": 20, "magnetic_order": "ferromagnetic", "kind_of_order_is_decided_in_this_method": false}, "notes_on_the_results": {"notes": ["Every transition is moved up by 3.05 eV, which makes the least direct gap 4.53 eV, as in HSE06. The band gap in HSE06 is 4.50 eV, and without phonons nothing is absorbed between the two.", "The transition across r²SCAN+rVV10's least direct gap, at the zone-boundary point k = (0.5, 0.5, 0.5), is forbidden or nearly so: its Kane energy 2|p|²/m is under 0.01 eV. No transition at that point up to 3.0 eV higher has a mean Kane energy of 1 eV.", "Some polarisation reaches 1 per μm at 4.53 eV, but from 4.58 to 6.06 eV none does, and only at 6.34 eV do they all. The first polarisation lies at 6° from a and the last at 23° from c, 63° apart. In between, the strongest absorption falls back to 0.00 per μm, at 5.24 eV.", "Up to 12 eV, the mean ε₂, smoothed by 0.1 eV, has a peak of 0.37 at 6.7 eV.", "The shift exceeds the gap that it corrects, so the strength of the absorption near the edge is uncertain. Where that absorption is strong, the index is uncertain too, even at long wavelengths. In a magnet one shift for all transitions is crude, and those within an ion's own shell, which colour many such crystals, are missing. Local fields would lower the index and the absorption most for light polarised perpendicular to its layers. In our tests on four layered semiconductors, that index less the one within the layers was 0.2 to 0.6 too high, so a large birefringence may be half the real one, and a small one many times too small or of the wrong sign.", "A weaker band lies below the main absorption, and the onset at 1 per μm may be either's.", "The remaining notes are on the crystal's structure and ground state.", "The crystal's relaxation moved far from the starting structure.", "The magnetic order is undecided, since the lowest states are too close to rank with confidence."]}, "run_times": {"this_property": ["HSE06 single point with band energies (60 atoms, 18 k-points, bands at 7 k-points, spin-polarised): 70 s on 32 vCPUs (AMD EPYC).", "r²SCAN+rVV10 single point with independent-particle optics (60 atoms, 80 k-points, 267 bands, k·p interpolation between the k-points, spin-polarised): 3.0 min on 16 vCPUs (AMD EPYC).", "r²SCAN+rVV10 single point with independent-particle optics (60 atoms, 80 k-points, 1 k-point for the optics, 71 empty bands, spin-polarised): 2.6 min on 16 vCPUs (AMD EPYC).", "Together these used 2.1 vCPU-hours."]}}